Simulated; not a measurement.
{"property": "adsorption energy", "adsorbate": "WOCl4", "adsorbate_name": "tetrachlorooxotungsten", "adsorbate_formula": "Cl4OW", "surface": "bare C54-TiSi₂(001)", "series": ["Adsorption of compounds of W on bare C54-TiSi₂(001), changing the ligands", "Adsorption of WOCl4 on bare silicides and aluminides, changing the compound"], "definition": "The energy of the slab with one adsorbate, less those of the relaxed clean slab and the free adsorbate, so that a negative one means binding. It has no zero-point, thermal or spin–orbit term.", "method": "Plane-wave PAW DFT, with a dipole correction and Gaussian smearing of 0.2 eV, extrapolated to none. r²SCAN+rVV10 relaxed the slabs at a cutoff of 570 eV with a shifted 2×2 mesh, and their energies are single points with a Γ-centred 3×3 mesh. rev-vdW-DF2, vdW-DF2 and optB88-vdW each relaxed the lowest structure and its references again, with no search of its own (so a looser form may be lower in it) and with the slab scaled to its own lattice, at 510 eV (570 for vdW-DF2 and optB88-vdW). The free adsorbate is in a box, at Γ with 0.01 eV of smearing. The DFT code's cutoffs are the middle of a smooth edge, and its single points have its search for lower electronic states. The slab's runs have no spin, and that with the adsorbate was tested for a magnetic state.", "slab": "The slab was cut from the bulk crystal, with 4 atomic layers. The lowest 2 are held at the bulk's places. Its cell has 32 Ti and 64 Si, and one adsorbate on one side, which is 0.64 per nm².", "search": "The learned potential PET-MAD with D3 and another learned potential proposed poses from 208 starts and 48 further moves. DFT took a few steps in 10 trials, and went on to relax 4. The search was for the whole molecule, and didn't look for its reactions, whose products may lie much lower. Starts were put in contact, so a barrier may lie between the gas and a structure here.", "known_errors": "This sort of face wasn't checked against measurements. On others r²SCAN+rVV10 mostly bound small adsorbates too strongly, with mean errors of 23% for atoms, radicals and CO on bare metals, 31% for other molecules there and 41% on bare conducting compounds. Against the RPA on its own structures, on Cu, Ru, Mo and TiN, r²SCAN+rVV10 bound molecules more strongly by 0.42 eV on average (44%, in 38 cases), and atoms and radicals by 0.45 eV (12%, in 17). rev-vdW-DF2 did so by 21% and 13%. In 70 random cases, two searches that were at least as thorough as this one differed by over 0.05 eV in five (by up to 1.2 eV, or about 50%), and in a sixth only one of them found a minimum with the molecule whole. So a lower structure is missed in a few per cent or more. In 25 cases, 1.3 to 2 times the area moved the energy by 0.02 eV on average (1%), and 0.19 at most. On ten metallic faces two more held layers moved CO's and O's energies by 0.06 eV on average (2%), and by 0.13 at most.", "notes": ["This four-layer slab takes a slight (2×1) distortion, which is calculated and not a measured one.", "The energies here count from a higher, metastable form."], "adsorption_energy_eV": {"r²SCAN+rVV10": -5.96, "rev-vdW-DF2": -5.62, "vdW-DF2": null, "optB88-vdW": -5.63}, "why_null": {"vdW-DF2": "The slab doesn't keep its form in that functional, where atoms of the clean one moved by up to 1.0 Å."}, "agreement": "The 3 functionals agree on the sign. They span 0.34 eV, or 6% of r²SCAN+rVV10's value.", "log10_of_the_desorption_rate_per_s": {"about": "Only an estimate, which takes the binding energy for the barrier. Its prefactor of 1e16 per second is assumed, and could be off by two or three powers of ten. Each 0.1 eV of error in the energy is about another, and r²SCAN+rVV10 mostly binds too strongly, so the true rate is probably higher, and may lie outside the range. A reaction may come first.", "150 °C": {"r²SCAN+rVV10": -55, "range_over_the_functionals": [-55, -51]}, "300 °C": {"r²SCAN+rVV10": -36, "range_over_the_functionals": [-36, -33]}}, "in_r²SCAN+rVV10": {"geometry": {"about": "A bond here is a distance within 0.4 Å of the sum of two covalent radii, or 0.3 Å with H.", "binding": "Its O is bonded to 1 Ti of the surface; 3 of its Cl are each bonded to 1 Ti of the surface; its W is bonded to 2 Si and 1 Ti of the surface.", "bonds_to_the_surface": {"adsorbate O (which had bonds to 1 W) to surface Ti": {"ang": [1.86], "bond_index_ICOBI": [0.85]}, "adsorbate Cl (which had bonds to 1 W) to surface Ti": {"ang": [2.37, 2.64, 2.69], "bond_index_ICOBI": [0.53, 0.33, 0.3]}, "adsorbate W (which had bonds to 4 Cl and 1 O) to surface Si": {"ang": [2.5, 2.51], "bond_index_ICOBI": [0.6, 0.59]}, "adsorbate W (which had bonds to 4 Cl and 1 O) to surface Ti": {"ang": [3.15], "bond_index_ICOBI": [0.29]}}, "height_of_its_lowest_W_over_the_outermost_Si_and_Ti_ang": 2.03, "its_most_changed_bonds_free_and_adsorbed_ang": {"W–Cl": [[2.286, 2.593], [2.286, 2.552], [2.286, 2.511], [2.286, 2.378]], "W–O": [[1.672, 1.874]]}, "largest_move_in_the_slab_but_for_H_ang": {"Si": 0.3}, "shortest_distance_to_its_periodic_images_ang": 7.72}, "parts_of_the_energy_eV": {"straining_the_slab": 0.68, "straining_the_adsorbate": 4.58, "joining_the_two_in_those_shapes": -11.22}, "rVV10's_term_within_the_whole_eV": -0.66, "bader_charges_e": {"net_on_the_adsorbate's_atoms": -1.91, "at_its_closest_bonds_before_and_after": {"adsorbate O (which had bonds to 1 W)": [-0.73, -1.03], "surface Si": [-0.66, -0.4], "adsorbate W (which had bonds to 4 Cl and 1 O)": [2.61, 1.55], "adsorbate Cl (which had bonds to 1 W)": [-0.47, -0.64]}}, "dipole_of_the_free_adsorbate_debye": 0.61, "work_function_clean_and_covered_eV": [3.84, 5.11], "d_band_centre_of_the_clean_site_from_the_fermi_level_eV": {"Ti": 0.97}, "vibrations": {"about": "Harmonic and unscaled. The slab is fixed but for atoms bonded to the adsorbate (unless 6.5 or more times as heavy as their partner), so some modes are partly the slab's. The zero-point change is with all of it fixed. The adsorbed list has only modes with over 12% of their kinetic energy on the adsorbate, so it may lack the Si–W and Ti–W stretching against the surface, in which mostly the slab's lighter atom moves. Modes against the surface are rough, and those under 100 cm⁻¹ aren't listed.", "free_per_cm": [1059, 404, 388, 385, 325, 263, 263, 227, 160, 157, 157], "adsorbed_per_cm": [672, 533, 347, 325, 254, 248, 242, 233, 230, 224, 219, 209, 196, 185, 181, 177, 175, 172, 165, 147, 133, 120, 116, 107, 103], "change_of_zero_point_energy_on_adsorption_eV": 0.0}, "other_relaxed_structures": [{"binding": "Its O is bonded to 1 Ti of the surface; 3 of its Cl are each bonded to 1 Ti of the surface; its W is bonded to 2 Si and 1 Ti of the surface.", "closest_bonds": ["adsorbate O (which had bonds to 1 W) to surface Ti, 1.85 Å", "adsorbate Cl (which had bonds to 1 W) to surface Ti, 2.38 Å"], "energy_from_the_same_zero_eV": -5.81}, {"binding": "Its O is bonded to 1 Ti of the surface; 3 of its Cl are each bonded to 1 Ti of the surface; its W is bonded to 2 Si of the surface.", "closest_bonds": ["adsorbate O (which had bonds to 1 W) to surface Ti, 1.91 Å", "adsorbate Cl (which had bonds to 1 W) to surface Ti, 2.36 Å"], "energy_from_the_same_zero_eV": -5.28}, {"binding": "It is split into Cl3OW (bonded to the surface's Si and Ti) and Cl (bonded to the surface's Ti). Within the adsorbate 1 W–Cl bond opened. Within the slab 1 Si–Si bond opened.", "energy_from_the_same_zero_eV": -5.88}], "structure": {"about": "In Å, from the slab's nearest atom, with z along the outward normal.", "cell_ang": [[12.547, 0.0, 0.0], [-1.763, 12.492, 0.0], [0.0, 0.0, 27.0]], "adsorbate": ["W -0.42 -2.13 1.83", "O -0.09 -0.28 1.83", "Cl 2.01 -2.85 2.16", "Cl -2.93 -1.56 2.13", "Cl -1.01 -4.53 2.26", "Cl -0.41 -2.02 4.21"], "nearest_atoms_of_the_slab": ["Ti 0.00 0.00 0.00", "Ti -0.88 -4.57 -0.11", "Si 0.88 -2.41 -0.28", "Si -1.79 -2.17 -0.27", "Ti -4.39 -1.50 -0.07", "Ti 3.51 -3.00 -0.07", "Si -2.72 0.80 -0.28", "Si 2.76 -0.50 -0.27", "Si 1.85 -5.32 -0.27", "Si -3.67 -3.99 -0.28", "Si -0.89 2.76 -0.16", "Si -2.58 -6.80 -0.25", "Si 1.75 2.24 -0.24", "Si -0.01 -7.28 -0.16"]}}, "as_the_other_functionals_relaxed_it": {"rev-vdW-DF2": {"lattice_longer_by_percent": 0.6, "bond_from_its_O_to_Ti_ang": 1.86}, "optB88-vdW": {"lattice_longer_by_percent": 1.0, "bond_from_its_O_to_Ti_ang": 1.86}}, "orbital_levels_from_the_vacuum_eV": {"about": "An empty level within 1.2 eV of the vacuum is left out.", "r²SCAN+rVV10": {"free_adsorbate": {"highest_filled": -7.93, "lowest_empty": -5.57}}}, "runs_below": "They are those on the slab with its adsorbate, and any that ran out of memory. The references' had like inputs, and are left out with their warnings. The first steps were stopped after six on purpose, which the DFT code can call a failure.", "run_times": ["relaxations with a learned potential, and not DFT (102 atoms): 43 s on one shared H100.", "search for poses with the learned potential PET-MAD-S 1.6.0 and D3 (102 atoms): 1,493 s on 16 vCPUs (AMD EPYC).", "r²SCAN+rVV10 first steps from several poses in the DFT code, 3 runs (102 atoms): 475 to 1,020 s each on 8 vCPUs (AMD EPYC, Intel Xeon).", "r²SCAN+rVV10 relaxation, 3 runs (102 atoms): 134 to 457 s each on 8 vCPUs (AMD EPYC, Intel Xeon).", "r²SCAN+rVV10 forces at displaced structures, for vibrations, in the DFT code (102 atoms): 11,074 s on 8 vCPUs (Intel Xeon).", "r²SCAN+rVV10 single point (102 atoms): 1,020 s on 32 vCPUs (AMD EPYC).", "r²SCAN+rVV10 single point, 3 runs (102 atoms): 213 to 286 s each on 16 vCPUs (AMD EPYC).", "rev-vdW-DF2 relaxation (102 atoms): 431 s on 8 vCPUs (Intel Xeon).", "rev-vdW-DF2 single point (102 atoms): 58 s on 16 vCPUs (AMD EPYC).", "vdW-DF2 relaxation (102 atoms): 549 s on 8 vCPUs (AMD EPYC).", "vdW-DF2 single point (102 atoms): 242 s on 16 vCPUs (Intel Xeon).", "optB88-vdW relaxation (102 atoms): 286 s on 8 vCPUs (AMD EPYC).", "optB88-vdW single point (102 atoms): 50 s on 16 vCPUs (AMD EPYC)."]}